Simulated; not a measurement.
{"reaction": "Cu(Me-amd)2 + H2O → Cu(OH)(Me-amd) + HMe-amd", "what": "Exchange of Me-amd in bis(N,N'-dimethylacetamidinato)copper with H2O, in the gas", "ligands": {"Me-amd": "N,N'-dimethylacetamidinato", "OH": "hydroxo"}, "about": "Each species is calculated as one uncharged molecule in vacuum, in its lowest form found, whatever its form in a real solid, liquid or vapour. Molecules are chosen to fill series, and some have never been made.", "series": ["Exchange of Me-amd in M(Me-amd)2 with H2O, in the gas", "Exchange of X in CuX2 with H2O, in the gas"], "method": {"program": "The DFT code, in Gaussian basis sets, with all electrons and scalar relativity (X2C).", "structures": "Shapes, conformers and spins were searched with the learned potential OrbMol-v2. The lowest few of each spin were then relaxed in PBE0-D3(BJ), which also gave the harmonic vibrations. That used x2c-TZVPPall on C and H, and the energies' basis on other atoms.", "energies": "Single points on those structures, each with a search for lower electronic states, in x2c-TZVPPall (quadruple zeta from K on) with added diffuse functions, and with no counterpoise correction. Open shells are unrestricted, and so is a singlet where that lowers it. Each species has the spin that is lowest in ωB97M-V, which is the main method. ωB97M(2) is a double hybrid. Its second-order term can fail badly for a partly filled d shell, above all in the first row.", "thermal_terms": "An ideal gas at 1 bar, of rigid rotors with PBE0-D3(BJ)'s unscaled harmonic vibrations. The entropy of modes under about 100 cm⁻¹ is damped by Grimme's formula. Only one conformer counts, so entropies and free energies of floppy molecules are rough. All the methods share these terms, and the spin–orbit shift.", "charges_and_bond_orders": "Intrinsic charges and spin populations come from the DFT code's own form of intrinsic atomic orbitals, and bond orders are Wiberg–Mayer indices in similar orbitals.", "spin_orbit_coupling": "Only degenerate radicals' first-order lowering is counted, from their PBE0 orbitals, or for a free atom from the DFT code's built-in PBE atom."}, "check_against_measurements": "This reaction counts as unchecked, as the check had too few cases like it. On 30 measured exchange enthalpies (nearly all the mean, per ligand, of replacing all of a centre's halides, methyls or hydrides with HF or water), ωB97M-V is off by a mean of 5 kJ/mol (11%), and passes the marks that were set beforehand.", "check_of_the_search": "Of 139 random reactions that were searched again, with 2.5 times the effort and other random starts, 0 of 263 species and 2 of 32 saddles came out over 4 kJ/mol lower. The largest fall in a barrier was 41 kJ/mol (13%). The reaction enthalpies moved by a mean of 0.1 kJ/mol (0.04%). That leaves out 1 whose repeat hadn't ended.", "products_less_reactants": {"enthalpy_at_298_K_kJ_per_mol": {"ωB97M-V": 52.4, "PBE0-D3(BJ)": 56.6, "r²SCAN-D4": 48.3, "ωB97M(2)": 54.4}, "agreement": "The 4 values agree on its sign. They span 8 kJ/mol, or 16% of ωB97M-V's.", "no_value": {"CCSD(T)": "A run failed, or lacked memory."}, "its_parts_kJ_per_mol": {"ωB97M-V electronic energy": 49.1, "spin–orbit shift": 0.0, "PBE0-D3(BJ) zero-point energy": 9.3, "heating to 298 K": -5.9}, "PBE0-D3(BJ)_entropy_at_298_K_J_per_mol_K": 35, "ωB97M-V_Gibbs_energy_at_1_bar_kJ_per_mol": {"298 K": 42, "500 K": 32, "700 K": 21}, "D3(BJ)_dispersion's_part_of_PBE0's_value_kJ_per_mol": 10.6}, "barrier": {"path": "One step, in the reactant's spin, in which one molecule of the co-reactant binds to the centre, and passes a hydrogen to the leaving ligand's donor atom. No other mechanism was searched, and one may be faster. Any complex of the two reactants isn't calculated here. Where a Lewis acid meets a base such as NH3 or H2O, the barrier from their complex can be higher by 100 kJ/mol or more.", "search": "It's the lowest found in 24 tries with the learned potential OrbMol-v2, refined in PBE0-D3(BJ). Only the potential's own saddle, which lies close by, was followed downhill to both sides.", "check_against_measurements": "This kind of step is unchecked, as the check had no such case. A check on 9 measured activation energies (of β-hydride elimination from alkyls of B, Al and Ga, and of the decay of SiH4, Si2H6 and GeH4) missed its marks, as only 5 gave a saddle in PBE0. With ωB97M-V added for such saddles, 9 of the same cases give one, and ωB97M-V is off by a mean of 10 kJ/mol (6.3%), and most on Si2H6, whose saddle lies under its products. Its changes between like molecules are 83% off, and too few are clear for a verdict.", "notes": ["The saddle lies below the separate reactants, which first bind to each other.", "In enthalpy the saddle lies below the separate products, so parting those takes more than this barrier."], "from_the_separate_reactants_to_the_saddle_without_tunnelling": {"enthalpy_at_298_K_kJ_per_mol": {"ωB97M-V": -5.0, "PBE0-D3(BJ)": -5.8, "r²SCAN-D4": -13.2, "ωB97M(2)": -2.3}, "agreement": "The 4 values leave its sign open, as at least one is within 4 kJ/mol of zero. They span 11 kJ/mol, or 216% of ωB97M-V's.", "its_parts_kJ_per_mol": {"ωB97M-V electronic energy": -8.9, "spin–orbit shift": 0.0, "PBE0-D3(BJ) zero-point energy": 10.6, "heating to 298 K": -6.8}, "PBE0-D3(BJ)_entropy_at_298_K_J_per_mol_K": -157, "ωB97M-V_Gibbs_energy_at_1_bar_kJ_per_mol": {"298 K": 42, "500 K": 72, "700 K": 103}, "D3(BJ)_dispersion's_part_of_PBE0's_value_kJ_per_mol": -10.5}, "saddle_in_PBE0-D3(BJ)": {"imaginary_wavenumber_cm⁻¹": 92, "breaking": [{"bond": "O–H", "length_Å": 0.998, "order": 0.69}, {"bond": "Cu–N", "length_Å": 2.464, "order": 0.1}], "forming": [{"bond": "N–H", "length_Å": 1.733, "order": 0.15}, {"bond": "Cu–O", "length_Å": 2.342, "order": 0.11}], "moving_hydrogen's_intrinsic_charge_e": 0.37, "centre's_intrinsic_charge_e": 1.17, "atoms_Å": "Cu 0.000 0.000 0.000; C -0.554 2.105 3.115; N -0.175 1.039 2.227; C -0.507 -0.202 2.509; C -1.165 -0.581 3.802; N -0.240 -1.089 1.556; C -0.579 -2.480 1.666; H -0.094 2.022 4.111; H -1.639 2.175 3.265; H -0.226 3.054 2.690; H -2.180 -0.176 3.827; H -0.629 -0.145 4.645; H -1.225 -1.658 3.938; H -1.660 -2.660 1.734; H -0.106 -2.965 2.529; H -0.222 -2.999 0.777; C 0.617 2.340 -2.066; N 0.010 1.139 -1.576; C -0.525 0.194 -2.324; C -0.696 0.260 -3.806; N -0.885 -0.847 -1.593; C -1.369 -2.072 -2.149; H 1.303 2.716 -1.307; H -0.120 3.129 -2.264; H 1.200 2.186 -2.981; H -0.455 1.246 -4.197; H -0.053 -0.477 -4.293; H -1.725 0.017 -4.076; H -2.183 -1.914 -2.868; H -1.769 -2.699 -1.351; H -0.590 -2.655 -2.661; O 2.058 0.814 0.766; H 1.379 1.045 1.460; H 2.542 0.072 1.132"}}, "rates": {"method": "Transition-state theory for this one path, with no tunnelling or recrossing, for a free precursor molecule in 100 Pa of the co-reactant. It's capped where the step or its reverse would outrun the collisions of hard spheres 5 Å across. Where the two bind by over about 90 kJ/mol, most of the precursor can be held as their complex, and reacts more slowly than this. It's the forward rate alone, in the high-pressure limit, so a small molecule at a reactor's pressure can be far slower, and a surface far faster. The rates aren't checked against measurements, and an error of 10 kJ/mol changes one 8-fold at 300 °C. The methods share their entropies, whose error can be tenfold too, and isn't in the spread.", "200 °C": {"log10_of_the_rate_per_s": {"ωB97M-V": 2.4, "PBE0-D3(BJ)": 2.5, "r²SCAN-D4": 3.3, "ωB97M(2)": 2.1}, "spread_across_methods_in_powers_of_ten": 1.2, "in_ωB97M-V": {"set_by": "the saddle", "ΔH_kJ_per_mol": -5, "log10_of_the_prefactor_of_exp(−ΔH/RT)_per_s": 1.8}}, "300 °C": {"log10_of_the_rate_per_s": {"ωB97M-V": 2.5, "PBE0-D3(BJ)": 2.5, "r²SCAN-D4": 3.2, "ωB97M(2)": 2.2}, "spread_across_methods_in_powers_of_ten": 1.0, "in_ωB97M-V": {"set_by": "the saddle", "ΔH_kJ_per_mol": -5, "log10_of_the_prefactor_of_exp(−ΔH/RT)_per_s": 2.0}}, "400 °C": {"log10_of_the_rate_per_s": {"ωB97M-V": 2.5, "PBE0-D3(BJ)": 2.6, "r²SCAN-D4": 3.1, "ωB97M(2)": 2.3}, "spread_across_methods_in_powers_of_ten": 0.8, "in_ωB97M-V": {"set_by": "the saddle", "ΔH_kJ_per_mol": -5, "log10_of_the_prefactor_of_exp(−ΔH/RT)_per_s": 2.1}}}, "species": [{"species": "Cu(Me-amd)2", "name": "bis(N,N'-dimethylacetamidinato)copper", "formula": "C8H18CuN4", "spin": "doublet", "⟨S²⟩_in_ωB97M-V": 0.753, "starts_relaxed": {"by the learned potential": 32, "by DFT, until clearly higher": 1}, "in_PBE0-D3(BJ)": {"bonds_to_the_centre": [{"ligand": "Me-amd", "count": 2, "binds": "by 2 of its 2 possible donor atoms", "distances_Å": {"Cu–N": [1.985, 1.987]}, "sum_of_those_bonds'_orders": 0.64, "ligand's_intrinsic_charge_e": -0.58}], "angles_degrees": {"N–Cu–N": [67, 113, 180]}, "centre's_charge_e": {"intrinsic": 1.15, "Bader": 1.1}, "centre's_intrinsic_spin_population": 0.64, "dipole_moment_D": 0.01, "highest_filled_level_eV": -5.24, "orbital_gap_eV": 4.14, "zero_point_energy_kJ_per_mol": 684.3, "entropy_at_298_K_J_per_mol_K": 589, "strongest_harmonic_infrared_bands_[cm⁻¹,km/mol]": [[1272, 177], [1438, 217], [1620, 941], [2978, 531], [3026, 112]], "atoms_Å": "Cu 0.000 0.000 0.000; C 0.313 2.102 2.480; N 0.098 0.874 1.779; C -0.160 -0.271 2.383; C -0.260 -0.411 3.867; N -0.313 -1.250 1.512; C -0.604 -2.608 1.861; H 1.185 2.068 3.148; H -0.552 2.408 3.085; H 0.495 2.899 1.758; H -1.050 0.237 4.251; H 0.673 -0.092 4.337; H -0.471 -1.435 4.166; H -1.560 -2.721 2.389; H 0.176 -3.069 2.481; H -0.674 -3.199 0.948; C 0.605 2.608 -1.861; N 0.315 1.250 -1.512; C 0.159 0.272 -2.383; C 0.261 0.412 -3.867; N -0.101 -0.873 -1.779; C -0.309 -2.102 -2.479; H 0.692 3.196 -0.947; H -0.183 3.075 -2.467; H 1.552 2.719 -2.404; H 0.457 1.439 -4.167; H 1.062 -0.225 -4.249; H -0.666 0.078 -4.339; H -1.168 -2.066 -3.163; H -0.508 -2.895 -1.758; H 0.565 -2.415 -3.067"}}, {"species": "H2O", "name": "water", "formula": "H2O", "smiles": "O", "spin": "singlet"}, {"species": "Cu(OH)(Me-amd)", "name": "(N,N'-dimethylacetamidinato)(hydroxo)copper", "formula": "C4H10CuN2O", "spin": "doublet", "⟨S²⟩_in_ωB97M-V": 0.754, "starts_relaxed": {"by the learned potential": 32, "by DFT, until clearly higher": 1}, "in_PBE0-D3(BJ)": {"bonds_to_the_centre": [{"ligand": "OH", "count": 1, "distances_Å": {"Cu–O": 1.768}, "bond_order": 0.6, "relaxed_force_constant_N_per_m": 333, "ligand's_intrinsic_charge_e": -0.64}, {"ligand": "Me-amd", "count": 1, "binds": "by 2 of its 2 possible donor atoms", "distances_Å": {"Cu–N": [1.95, 1.953]}, "sum_of_those_bonds'_orders": 0.72, "ligand's_intrinsic_charge_e": -0.51}], "angles_degrees": {"N–Cu–N": [68], "N–Cu–O": [145, 147]}, "centre's_charge_e": {"intrinsic": 1.15, "Bader": 1.07}, "centre's_intrinsic_spin_population": 0.63, "dipole_moment_D": 4.36, "highest_filled_level_eV": -5.89, "orbital_gap_eV": 3.5, "zero_point_energy_kJ_per_mol": 377.5, "entropy_at_298_K_J_per_mol_K": 452, "strongest_harmonic_infrared_bands_[cm⁻¹,km/mol]": [[669, 199], [1434, 134], [1584, 92], [1604, 423], [2992, 201]], "atoms_Å": "Cu 0.000 0.000 0.000; O -0.010 0.142 -1.763; H -0.574 0.815 -2.143; C 1.792 1.536 2.180; N 0.879 0.567 1.649; C 0.038 -0.154 2.365; C -0.062 -0.146 3.853; N -0.731 -0.885 1.576; C -1.846 -1.657 2.037; H 1.288 2.400 2.632; H 2.463 1.105 2.933; H 2.420 1.911 1.373; H -0.999 0.326 4.159; H -0.073 -1.166 4.238; H 0.763 0.397 4.308; H -2.200 -2.295 1.228; H -2.692 -1.037 2.361; H -1.576 -2.313 2.872"}}, {"species": "HMe-amd", "name": "N,N'-dimethylacetamidine", "formula": "C4H10N2", "smiles": "CN=C(C)NC", "spin": "singlet"}], "run_times": ["search over shapes, conformers and spins, with the learned potential OrbMol-v2, 4 runs (3 to 31 atoms): 13 to 193 s each on 4 vCPUs (AMD EPYC, Intel Xeon).", "PBE0-D3(BJ) relaxations and vibrations, in the DFT code (31 atoms): 597 s on 16 vCPUs (AMD EPYC).", "single points in four functionals, with PBE0's charges and bond orders, in the DFT code, 2 runs (31 to 34 atoms): 532 to 589 s each on 16 vCPUs (AMD EPYC, Intel Xeon).", "PBE0-D3(BJ) relaxations and vibrations, in the DFT code, 2 runs (3 to 16 atoms): 7 to 44 s each on 4 vCPUs (AMD EPYC).", "single points in four functionals, with PBE0's charges and bond orders, in the DFT code, 2 runs (3 to 16 atoms): 13 to 51 s each on 4 vCPUs (AMD EPYC).", "PBE0-D3(BJ) relaxations and vibrations, in the DFT code (18 atoms): 474 s on 8 vCPUs (AMD EPYC).", "single points in four functionals, with PBE0's charges and bond orders, in the DFT code (18 atoms): 257 s on 8 vCPUs (Intel Xeon).", "CCSD(T), not tried on CPUs once it had given no value on a GPU: 2 s on 4 vCPUs (AMD EPYC).", "CCSD(T) in a triple-zeta basis, and MP2 in a quadruple-zeta one, in the DFT code (3 atoms): 3 s on 4 vCPUs (AMD EPYC).", "CCSD(T) in a triple-zeta basis, and MP2 in a quadruple-zeta one, in the DFT code (18 atoms): 62 s on one H200.", "CCSD(T) in a triple-zeta basis, and MP2 in a quadruple-zeta one, in the DFT code (16 atoms): 42 s on 16 vCPUs (AMD EPYC).", "search for the saddle point, with the learned potential OrbMol-v2 (34 atoms): 998 s on 4 vCPUs (AMD EPYC).", "PBE0-D3(BJ) saddle search and vibrations, in the DFT code (34 atoms): 606 s on 16 vCPUs (AMD EPYC)."]}